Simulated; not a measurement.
{"formula": "Y12Ni6In", "space_group": "Im-3", "property": "electric field gradients and quadrupole couplings", "method": {"name": "r²SCAN", "program": "our DFT code", "known_error": "In our tests on 74 crystals, none a known magnet or with a U, 83 quadrupole couplings lay typically 10% from the measured ones, but small ones can be far off, and in four salts with nearly degenerate d orbitals Fe's Mössbauer splittings were mostly 1.6 to 3 times too large."}, "notes": ["The gradients are for atoms at rest. Vzz is the tensor's principal value of largest size. A coupling is the size of eQVzz/h, for the isotope's tabulated quadrupole moment Q (Stone, IAEA, INDC(NDS)-0833, 2021).", "Spin–orbit coupling is left out, which can move the gradients at and beside In. In our tests it moved some heavy elements' by next to nothing, and Bi's in Bi₂Se₃ by over half.", "The gradient at Ni is less sure than the known error says. In our repeats of gradients over 0.3 × 10²¹ V/m² that passed our other checks, our DFT code's and VASP's sizes differed by over a quarter at 17 of 48 sites of Ni and 12 of 44 of Ir, against 4% of all others.", "The gradients are those of the magnetic state, whose order, uneven filling of the orbitals or slight distortion can give a site a gradient or an asymmetry that the structure's symmetry forbids. Where it makes a site's atoms differ, the largest is given. An NQR line leaves out the hyperfine field of that order, which would split it."], "caution": "Some of these results are doubtful; see the notes after them.", "structure": {"cell": {"a": 9.732}, "sites": [["Y", "24g", 0, 0.1885, 0.3034], ["Ni", "12e", 0.1201, 0, 0.5], ["In", "2a", 0, 0, 0]], "relaxed_in": "r²SCAN", "starting_structure": "a calculated one from the Materials Project"}, "values": {"sites": {"Y": {"Vzz_1e21_V_per_m2": -3.19, "asymmetry": 0.7}, "Ni": {"Vzz_1e21_V_per_m2": -5.91, "asymmetry": 0.85, "Vzz_axis": "along ⟨100⟩", "isotope": "61Ni", "quadrupole_coupling_size_MHz": 23.2, "highest_NQR_line_MHz": 12.9}, "In": {"Vzz_1e21_V_per_m2": 0.0}}}, "ground_state": {"method": "r²SCAN", "program": "our DFT code", "energy_above_hull_meV_per_atom": 0, "magnetic_order": "ferromagnetic", "kind_of_order_is_decided_in_this_method": false}, "notes_on_the_results": {"notes": ["By Löwdin's projections, Ni's d orbitals hold 8.90 electrons, and dxy + dx²−y² − (dxz + dyz)/2 − dz² is −0.02, with z along the axis of Vzz. These counts move charge from anions to cations, so they compare only between sites with like neighbours, and to about 0.03 electron. A positive imbalance makes Vzz more positive, but uneven p orbitals, which aren't counted, often outweigh it.", "At Y, a coarser mesh of k-points may change the gradient by up to a quarter, or by 0.04 × 10²¹ V/m² where it is small.", "Where the asymmetry is near 1, Vzz's sign and axis say little.", "The remaining notes are on the crystal's structure and ground state.", "The magnetic order is undecided, since a rougher run with opposed spins, which are slight within the atomic spheres, ended near or below parallel spins and wasn't followed up. DFT often gives a metal weak moments that the real one lacks, so this one's may not be real."]}, "run_times": {"this_property": ["Our DFT code, r²SCAN single point with electric field gradients, 2 runs (19 atoms, spin-polarised): 41 s (6×6×6 k-mesh) and 75 s (8×8×8 k-mesh) on 16 vCPUs (AMD EPYC).", "Our DFT code, r²SCAN single point (19 atoms, 6×6×6 k-mesh, spin-polarised): 61 s on 16 vCPUs (Intel Xeon).", "Together these used 47 vCPU-minutes."]}}